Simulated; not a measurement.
{"formula": "LuMgAu2", "space_group": "Fm-3m", "property": "optical response and colour of a metal", "method": {"name": "r²SCAN", "program": "dft", "known_error": "In our tests on 21 metals, its reflectance near 633 nm missed the measured one by 4 percentage points in the median, but by 19 to 28 in copper, TiN and AuAl₂, and in an earlier test by 38 in VN."}, "notes": ["The spectrum is that of independent particles, without local fields or spin–orbit coupling. The free electrons' damping isn't calculated, but taken as 0.1 eV. The transitions between bands are smeared by 0.1 eV, and their lifetimes, which would smooth peaks and dips, are left out.", "A reflectance is a flat surface's at normal incidence, and the colour is that of its mirror reflection in daylight. They and ε are means over polarisations. The film is free-standing and has that mean ε, and the sunlight is AM1.5G. The sphere is far smaller than the wavelength, and a value for a range is a mean over photon energy.", "r²SCAN puts the filled d bands of Au too high, so any transitions from them begin too low, in a true metal by some tenths of an eV.", "The lowest plasmon is taken as the first energy at which ε₁ rises through zero with an ε₂ under 2, or under 5 if that zero is sharp. The strongest peak of energy loss can lie far higher. Over 8 eV ε₁ often grazes zero, so the plasmon can be many eV wide, and another zero could have counted. Its energy hasn't been tested against measurement."], "values": {"unscreened_plasma_energy_of_free_electrons_eV": 7.29, "lowest_plasmon_eV": 12.11, "interband_onset_eV": null, "reflectance_percent": {"450 nm": 49, "550 nm": 75, "633 nm": 84, "650 nm": 85}, "permittivity_at_633_nm": {"ε1": -13, "ε2": 4.6}, "interband_ε2": {"0.5 eV": 95, "0.75 eV": 42, "1 eV": 14, "1.25 eV": 6.9, "1.5 eV": 4.8, "2 eV": 3.8, "3 eV": 4.1, "5 eV": 5.1}, "plasmonic_quality_−ε1/ε2_at_633_nm": 2.8, "colour_CIELAB": {"L*": 90, "a*": -1, "b*": 22, "C*": 22}, "sunlight_absorbed_by_an_opaque_piece_percent": 20, "daylight_through_a_10_nm_film_percent": 54, "absorption_of_a_small_sphere_in_water_um2_per_um3": {"400 to 700 nm": 41, "700 to 1350 nm": 1.4}, "mean_interband_ε2_from_800_to_2500_nm": 26}, "structure": {"cell": {"a": 6.795}, "sites": [["Lu", "4a", 0, 0, 0], ["Mg", "4b", 0.5, 0.5, 0.5], ["Au", "8c", 0.25, 0.25, 0.25]], "relaxed_in": "r²SCAN", "starting_structure": "a calculated one from the Materials Project"}, "ground_state": {"method": "r²SCAN", "program": "dft", "energy_above_hull_meV_per_atom": 0, "magnetic_order": "none"}, "notes_on_the_results": {"notes": ["The mean ε₁ first rises through zero at 3.41 eV, but with an ε₂ of 5.4 that is too damped to count as a plasmon. The lowest zero that is sharp, or has little loss, is the plasmon at 12.11 eV.", "Up to 8 eV, the mean ε₂ of the transitions between bands has local peaks of 7.0 at 4.1 eV and 6.0 at 5.4 eV. It is already over 1 at 0.3 eV, the lowest energy that is looked at, so no onset is given. A clear window, in which it stays under 1 just above the plasmon, is looked for only where the plasmon lies under 5 eV.", "Between 0.5 and 5 eV, a small sphere of it in water absorbs with its most prominent peak at 2.71 eV, where its cross-section for each volume is 76 μm² per μm³ and ε is −3.3 + 3.8i. The sphere's plasmon needs ε₁ near −3.5 and a small ε₂."]}, "run_times": {"this_property": ["r²SCAN single point with independent-particle optics (4 atoms, 9×9×9 k-mesh, 67 bands, k·p interpolation between the k-points): 31 s on 4 vCPUs (Intel Xeon)."]}}